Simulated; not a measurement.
{"formula": "GdMoN3", "space_group": "C2/c", "property": "lattice thermal conductivity", "of": {"temperature_K": 600}, "method": {"name": "the phonons' Boltzmann equation with three-phonon, four-phonon and isotope scattering but none by spins, and wave-like tunnelling between branches, on forces from r²SCAN", "program": "The DFT code, phono3py 4.13 and FourPhonon 1.3, with our own scripts for the force constants", "known_error": "In our test of r²SCAN near 300 K on 7 crystals with such strongly damped phonons, it was typically a factor of 1.4 from the measured value, and mostly too low. None of those was a metal or a magnet, or held hydrogen."}, "notes": ["The crystal is taken as perfectly ordered, and any mixing of its elements on one kind of site, as in a solid solution, would usually lower the conductivity, and greatly if their masses differ widely.", "The conductivity is a mean over directions, for the perfect lattice as it is at 0 K, whether or not that survives to this temperature.", "The force constants were fitted to the forces in 70 randomly displaced supercells, with Born charges found by perturbation theory with PBEsol+U, on the crystal as relaxed in that, with a U of 4.38 eV on Mo.", "The forces are those of the ferrimagnetic state that was calculated, at 0 K. Heat that the spins carry is left out, and so is their scattering of phonons. That scattering would lower the lattice's part, above all where the spins are disordered. In our test at 300 K, MnF₂, MnO and MnTe, and NiO and Fe₂O₃ with a U, came out at 0.7 to 1.4 times their measured conductivities, but Cr₂O₃ at 3.4 times.", "The strongest bonds set the cubic forces' share, which says little of a loosely held atom.", "The carriers' medians are weighted by the heat that each mode carries, and that of the free path needn't be the product of the other two. These medians follow whichever modes still carry the heat, so more scattering can raise them.", "Branches are counted from the lowest at each wavevector.", "The phonons' mesh has 350 wavevectors, and a listed mode's share of the heat is that of all its equivalent wavevectors together. The modes nearest Γ also stand for the longer waves that the mesh misses, so their shares, and those of the lowest frequencies, depend on the mesh.", "Tunnelling between branches is in the conductivity, and is left out of the shares of the heat and of the medians.", "An element's sites are numbered in the order in which the structure lists them.", "The heat capacity and the diffusivity too are the vibrations' alone.", "Wavevectors q are in the reciprocal axes of the conventional cell.", "The remaining notes are on the crystal's structure and ground state.", "The gap in r²SCAN is typically 20 to 30% too narrow, by our tests.", "r²SCAN can choose the wrong magnetic order, or give one to a crystal that really has none."], "caution": "Some of these results are doubtful; see the notes after them.", "structure": {"cell": {"a": 10.86, "b": 9.468, "c": 6.19, "beta": 109.45}, "sites": [["Gd", "4e", 0, 0.0885, 0.25], ["Gd", "4e", 0, 0.691, 0.25], ["Mo", "8f", 0.2095, 0.4075, 0.2436], ["N", "8f", 0.112, 0.1128, 0.652], ["N", "8f", 0.1351, 0.2439, 0.1452], ["N", "8f", 0.1424, 0.4841, 0.4728]], "relaxed_in": "r²SCAN", "starting_structure": "a guess, made by putting other elements into another crystal's structure, and relaxing or resizing it with learned potentials"}, "values": {"conductivity_W_per_m_K": 2.6, "conductivity_by_axis_W_per_m_K": {"a": 2.2, "b": 1.9, "c": 3.4}, "principal_conductivities_W_per_m_K": [1.9, 2.2, 3.6], "isotopically_pure_conductivity_W_per_m_K": 2.6, "conductivity_in_100_nm_grains_W_per_m_K": 2.1, "conductivity_by_axis_within_one_100_nm_grain_W_per_m_K": {"a": 1.9, "b": 1.6, "c": 2.9}, "frequency_below_which_heat_is_carried_in_100_nm_grains_cm-1": {"50%": 60, "90%": 277}, "percent_of_heat_by_the_lowest_three_branches_in_100_nm_grains": 57, "lattice_thermal_diffusivity_mm2_per_s": 1.0, "isochoric_heat_capacity_MJ_per_m3_K": 2.51, "heat_carriers": {"median_free_path_nm": 12, "median_speed_km_per_s": 2.5, "median_lifetime_ps": 4.6, "percent_of_heat_capacity_that_carries_half_the_heat": 1.1}, "frequency_below_which_heat_is_carried_cm-1": {"50%": 49, "90%": 211}, "percent_of_heat_by_frequency_cm-1": {"0 to 50": 51, "50 to 100": 26, "100 to 150": 9, "150 to 200": 3, "200 to 250": 2, "250 to 300": 1, "300 to 350": 1, "350 to 400": 1, "400 to 450": 1, "over 450": 5}, "percent_of_heat_by_branch": {"1": 21, "2": 22, "3": 22, "4": 4, "5": 2, "6": 4, "7 to 60": 25}, "modes_that_carry_the_most_heat": [{"branch": 3, "at": "q = (1/5, 0, 0)", "equivalent_wavevectors": 2, "frequency_cm-1": 34, "speed_km_per_s": 5.4, "lifetime_ps": 24, "percent_of_heat": 4.2}, {"branch": 1, "at": "q = (1/5, 0, 0)", "equivalent_wavevectors": 2, "frequency_cm-1": 16, "speed_km_per_s": 3.4, "lifetime_ps": 43, "percent_of_heat": 2.9}, {"branch": 3, "at": "q = (1/5, 0, −1/7)", "equivalent_wavevectors": 2, "frequency_cm-1": 29, "speed_km_per_s": 5.2, "lifetime_ps": 14, "percent_of_heat": 2.9}, {"branch": 3, "at": "q = (0, 1/5, 0)", "equivalent_wavevectors": 2, "frequency_cm-1": 27, "speed_km_per_s": 3.8, "lifetime_ps": 22, "percent_of_heat": 2.2}, {"branch": 3, "at": "q = (0, 0, 1/7)", "equivalent_wavevectors": 2, "frequency_cm-1": 48, "speed_km_per_s": 5.7, "lifetime_ps": 8.7, "percent_of_heat": 2.2}, {"branch": 2, "at": "q = (1/5, 1/5, −1/7)", "equivalent_wavevectors": 4, "frequency_cm-1": 33, "speed_km_per_s": 3.8, "lifetime_ps": 11, "percent_of_heat": 1.8}, {"branch": 3, "at": "q = (1/5, 1/5, 0)", "equivalent_wavevectors": 4, "frequency_cm-1": 44, "speed_km_per_s": 4.3, "lifetime_ps": 8.4, "percent_of_heat": 1.8}, {"branch": 2, "at": "q = (0, 1/5, 1/7)", "equivalent_wavevectors": 4, "frequency_cm-1": 29, "speed_km_per_s": 3.1, "lifetime_ps": 14, "percent_of_heat": 1.6}], "heat_capacity_weighted_anharmonic_linewidth_percent_of_frequency": 4.1, "cubic_forces_at_classical_thermal_displacements_percent_of_harmonic": 18, "four_phonon_percent_of_heat_carrying_phonons_scattering": 12, "tunnelling_percent_of_conductivity": 19}, "ground_state": {"method": "r²SCAN", "program": "dft", "energy_above_hull_meV_per_atom": 0, "magnetic_order": "ferrimagnetic"}, "notes_on_the_results": {"notes": ["The direction of the lowest principal value lies along b.", "The conductivity would be 13% higher without four-phonon scattering, and 1% lower in the relaxation-time approximation.", "Our own correction for the longest sound waves, which phono3py's mesh samples poorly, gives 11% of the conductivity.", "The grains' walls are taken to scatter every phonon. The conductivity in grains includes 0.48 W/(m K) of tunnelling, which was calculated again with the walls' scattering added to the modes' widths. The values by axis within one grain include tunnelling.", "Tunnelling isn't calculated again for the mean values without four-phonon scattering and with one isotope of each element, but is held at 0.48 W/(m K).", "By the fitted force constants, the lowest optical mode at Γ is 51 cm⁻¹, moving the atoms mostly along a, with 92% of its kinetic energy on Gd (87% on Gd2); and the lowest mode of the waves that double the cell, at the zone-boundary point q = (1, 0, 0), is 35 cm⁻¹, with 64% of its kinetic energy on Gd (45% on Gd2 and 19% on Gd1), 20% on Mo and 16% on N (11% on N3). Under 40 cm⁻¹ the fit can be off by tens of cm⁻¹, and can hide a weak instability. A mode can be low because its atoms are heavy, so these shares needn't show which atom is held most loosely.", "At 600 K its phonons are strongly damped. Heat then also shifts their frequencies, which is left out, and can change the value by a third or more.", "A separate calculation of its harmonic spectrum, by frozen waves, found no imaginary mode at its own wavevectors.", "The remaining notes are on the crystal's structure and ground state.", "Its opposed Gd moments are equal, as in an antiferromagnet, and it counts as ferrimagnetic only because no symmetry relates their sites."]}, "run_times": {"this_property": ["Drawing of randomly displaced supercells: 2 s on 4 vCPUs (AMD EPYC).", "r²SCAN single point, 74 runs (spin-polarised): from 18 s (80 atoms, 2 k-points) to 95 s (80 atoms, 2×2×2 k-mesh) on 16 vCPUs (Intel Xeon), summing to 58 min.", "PBEsol+U single point (20 atoms, 36 k-points, spin-polarised): 14 s on 4 vCPUs (Intel Xeon).", "PBEsol+U single point (20 atoms, 144 k-points, spin-polarised): 12 s on 16 vCPUs (Intel Xeon).", "PBEsol+U relaxation (20 atoms, 36 k-points, spin-polarised, 9 steps): 22 s on 16 vCPUs (Intel Xeon).", "PBEsol+U single point with band energies, 2 runs (20 atoms, 144 k-points, spin-polarised): 19 s (bands at 42 k-points) and 30 s (bands at 90 k-points) on 16 vCPUs (Intel Xeon).", "PBEsol+U DFPT permittivity and Born charges with their ground state (20 atoms, 48 k-points, further k-points of its own for the field's response, spin-polarised): 2.0 min on 16 vCPUs (Intel Xeon).", "phono3py and FourPhonon, phonon Boltzmann transport with three-phonon scattering and randomly sampled four-phonon processes, after a fit of force constants to given forces (20 atoms, 350 three-phonon q-points): 10 min on 16 vCPUs (Intel Xeon).", "Together these used 19 vCPU-hours."]}}